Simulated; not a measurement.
{"formula": "CsScGe2Br8", "space_group": "P-3", "property": "electric field gradients and quadrupole couplings", "method": {"name": "r²SCAN+rVV10", "program": "dft", "known_error": "In our tests on 74 crystals, 83 quadrupole couplings of various elements lay typically 10% from the measured ones, and within 25% four times in five, though small ones can be far off."}, "notes": ["The gradients are for atoms at rest. Vzz is the tensor's principal value of largest size. A coupling is the size of eQVzz/h, for the isotope's tabulated quadrupole moment Q (Stone, IAEA, INDC(NDS)-0833, 2021). A site's number counts its element's sites in the structure's order.", "The remaining notes are on the crystal's structure and ground state.", "The gap of a halide in r²SCAN+rVV10 is typically 25 to 35% too narrow, by our tests."], "caution": "Some of these results are doubtful; see the notes after them.", "values": {"sites": {"Cs": {"Vzz_1e21_V_per_m2": -3.4, "asymmetry": 0.0, "isotope": "133Cs", "quadrupole_coupling_size_MHz": 0.282, "highest_NQR_line_MHz": 0.06}, "Sc": {"Vzz_1e21_V_per_m2": 0.102, "asymmetry": 0.0, "isotope": "45Sc", "quadrupole_coupling_size_MHz": 0.54, "highest_NQR_line_MHz": 0.116}, "Ge": {"Vzz_1e21_V_per_m2": -14.1, "asymmetry": 0.0, "isotope": "73Ge", "quadrupole_coupling_size_MHz": 66.7, "highest_NQR_line_MHz": 11.1}, "Br1": {"Vzz_1e21_V_per_m2": 33.3, "asymmetry": 0.0, "Vzz_axis": "along c (towards a neighbouring Ge)", "isotope": "79Br", "quadrupole_coupling_size_MHz": 249, "highest_NQR_line_MHz": 124}, "Br2": {"Vzz_1e21_V_per_m2": 12.9, "asymmetry": 0.97, "isotope": "79Br", "quadrupole_coupling_size_MHz": 96.3, "highest_NQR_line_MHz": 55.3}}}, "structure": {"cell": {"a": 7.034, "c": 9.008}, "sites": [["Cs", "1a", 0, 0, 0], ["Sc", "1b", 0, 0, 0.5], ["Ge", "2d", "1/3", "2/3", 0.3317], ["Br", "2d", "1/3", "2/3", 0.0628], ["Br", "6g", 0.0648, 0.3343, 0.669]], "relaxed_in": "r²SCAN+rVV10", "starting_structure": "a calculated one from the Alexandria database"}, "ground_state": {"method": "r²SCAN+rVV10", "program": "dft", "energy_above_hull_meV_per_atom": 34, "magnetic_order": "none"}, "notes_on_the_results": {"notes": ["By Löwdin's projections, Br1's p orbital along the axis of Vzz holds 1.53 electrons, and the two across it 1.88 each on average; Br2's p orbital along the axis of Vzz holds 1.69 electrons, and the two across it 1.83 each on average. These counts move charge from anions to cations, so they compare only between sites with like neighbours, and to about 0.03 electron. In our tests such counts followed large changes of a gradient, but not always those of about 10%.", "Where the asymmetry is near 1, Vzz's sign and axis say little."]}, "run_times": {"this_property": ["r²SCAN+rVV10 single point with electric field gradients (12 atoms, 108 k-points): 34 s on 4 vCPUs (Intel Xeon).", "r²SCAN+rVV10 single point (12 atoms, 108 k-points): 51 s on 4 vCPUs (Intel Xeon).", "Together these used 5.7 vCPU-minutes."]}}